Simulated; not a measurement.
{"formula": "Ag2Zn(CO3)2", "space_group": "C2/m", "property": "orbital make-up of the electronic states", "method": {"name": "r²SCAN, with Löwdin's projections of the states", "program": "our DFT code", "known_error": "In our tests on 61 crystals, our DFT code and VASP agreed within 0.05 eV on a centre and 1 point on a share nine times in ten, but another choice of orbitals often changes a share by 10 to 60% of itself, and typically moves a centre by 0.1 eV, or by 0.3 for an early metal's d and 0.7 for a metal's p."}, "notes": ["Our DFT code projects the states on free atoms' orbitals, made orthogonal by Löwdin's method, and our own script averages over energy, so counts and shares are approximate.", "A shell's centre is the mean energy of the middle 80% of its filled states, over all its element's atoms, and its marks are the means around their 10% and 90% points. Its count includes its share of the bonds, so a formally empty shell has one too.", "What a shell has below the lowest energy that is counted, as in the 2s bands of N, O and F, is left out, so its count can be short.", "In our tests against measurement (in arXiv:1505.05245 and arXiv:2007.11150), r²SCAN put the d states of Zn and Cd 1.6 to 3.2 eV too high.", "Energies are from the valence-band top, and states are counted down to −12 eV, or −17 for Zn 3d. A shell may have gaps between its marks, so its centre is a mean and needn't be a level. Weight in a distant band can pull a mark far out, and the centre too.", "The shares of the highest filled and the lowest empty state are means over any states that are degenerate with them. Those within 0.3 eV can differ, since a flatter band nearby can outweigh that state.", "The remaining notes are on the crystal's structure and ground state.", "r²SCAN puts Cu's and Ag's filled d levels too high, so such a compound's gap is typically 0.8 to 1.5 eV too narrow, and can close."], "caution": "Some of these results are doubtful; see the notes after them.", "values": {"filled_shells": {"Ag 4d": {"electrons_per_atom": 9.9, "centre_eV": -1.64, "lower_mark_eV": -3.1, "upper_mark_eV": -0.6}, "Zn 3d": {"electrons_per_atom": 10.0, "centre_eV": -5.0, "lower_mark_eV": -6.6, "upper_mark_eV": -3.3}, "C 2p": {"electrons_per_atom": 1.4, "centre_eV": -7.0, "lower_mark_eV": -7.9, "upper_mark_eV": -4.6}, "O 2p": {"electrons_per_atom": 4.9, "centre_eV": -4.19, "lower_mark_eV": -8.4, "upper_mark_eV": -0.8}}, "shares_within_0.3_eV_of_the_valence_band_top_percent": {"O 2p": 59, "Ag 4d": 39, "the rest": 1}, "shares_within_0.3_eV_of_the_conduction_band_bottom_percent": {"C 2p": 7, "O 2p": 5, "the rest": 87}, "shares_of_the_highest_filled_state_percent": {"O 2p": 61, "Ag 4d": 37, "Zn 3d": 1, "the rest": 1}, "shares_of_the_lowest_empty_state_percent": {"C 2p": 6, "O 2p": 3, "the rest": 90}}, "structure": {"cell": {"a": 8.731, "b": 5.04, "c": 6.39, "beta": 119.42}, "sites": [["Ag", "4i", 0.1896, 0, 0.6374], ["Zn", "2a", 0, 0, 0], ["C", "4i", 0.4354, 0, 0.2215], ["O", "4i", 0.2798, 0, 0.1867], ["O", "8j", 0.0205, 0.2801, 0.2477]], "relaxed_in": "r²SCAN", "starting_structure": "a calculated one from the Alexandria database"}, "ground_state": {"method": "r²SCAN", "program": "our DFT code", "energy_above_hull_meV_per_atom": 73, "magnetic_order": "none"}, "notes_on_the_results": {"notes": ["The rest of the states lies in shells that aren't named, such as most elements' outer s, or in no orbital, as between the atoms. At the conduction-band bottom it is so large that the named shells are a poor description. Most metals' empty p shells aren't projected on, so their neighbours' counts and shares take in part of that weight."]}, "run_times": {"this_property": ["Our DFT code, r²SCAN single point with density of states (11 atoms, 7×7×7 k-mesh, 14×14×14 k-mesh for the density of states): 32 s on 16 vCPUs (AMD EPYC)."]}}